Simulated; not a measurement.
{"formula": "In3GaF6", "space_group": "Fm-3m", "property": "Bader charges", "method": {"name": "r²SCAN, with Bader's analysis of the density", "program": "our DFT code", "known_error": "In our tests on over 100 crystals, our DFT code's and VASP's mean charges of an element differed by 0.01 e in the median, and by about 0.3 e at most, in perchlorates, where our DFT code's match a calculation with all the electrons."}, "notes": ["Sites are numbered by element in the order of the structure's list, and are given only where an element's atoms differ by 0.05 e or more.", "A Bader charge is not an oxidation state: in a salt it's usually smaller, and in an alloy it also counts how the atoms share the space.", "Our own script averages the atoms' charges, and gives any maximum of the density on a bond between two like atoms of a non-metal or metalloid to those atoms.", "The remaining notes are on the crystal's structure and ground state.", "The gap of a halide in r²SCAN is typically 25 to 35% too narrow, by our tests."], "values": {"mean_charges_e": {"In": 0.94, "Ga": 2.18, "F": -0.83}, "charges_of_unlike_sites_e": {"In1": 1.02, "In2": 0.9}, "mean_basin_volumes_Å3": {"In": 27.2, "Ga": 6.4, "F": 14.7}}, "structure": {"cell": {"a": 8.901}, "sites": [["In", "4a", 0, 0, 0], ["In", "8c", 0.25, 0.25, 0.25], ["Ga", "4b", 0.5, 0.5, 0.5], ["F", "24e", 0.287, 0, 0]], "relaxed_in": "r²SCAN", "starting_structure": "a calculated one from the Open Quantum Materials Database"}, "ground_state": {"method": "r²SCAN", "program": "our DFT code", "energy_above_hull_meV_per_atom": 102, "magnetic_order": "none"}, "run_times": {"this_property": ["Our DFT code, r²SCAN single point with Bader charges (10 atoms, 6×6×6 k-mesh): 7 s on 4 vCPUs (AMD EPYC)."]}}